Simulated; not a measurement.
{"formula": "FrMoBr6", "space_group": "C2/c", "property": "refractive index and optical absorption", "method": {"name": "r²SCAN+U+rVV10 by independent particles, moved to HSE06's gap, without excitons, local fields, phonons or spin–orbit coupling", "program": "dft", "known_error": "We have no test on magnets, and in our tests on 54 other crystals with direct gaps over 1.2 eV, it missed the refractive index measured below the gap by 3% on average."}, "notes": ["Spin–orbit coupling, which is left out, may change the gap and this spectrum.", "The onsets share the error of HSE06's gap. In our one test on a magnet of a 4d or 5d metal HSE06's gap was about 2 eV wider than the measured one, and in 44 magnetic insulators of 3d metals it missed by 0.7 eV on average.", "Coordinates of k are in the reciprocal axes of the conventional cell.", "The remaining notes are on the crystal's structure and ground state.", "Nearly all the compounds of Fr from which the hull is built are copies of like elements' compounds, so a missing competing phase is likelier than usual.", "r²SCAN+U+rVV10 can choose the wrong magnetic order, or give one to a crystal that really has none."], "caution": "Some of these results are doubtful; see the notes after them.", "values": {"refractive_index_at_long_wavelengths": 2.65, "electronic_permittivity": 7.05, "refractive_index_at_589_nm": 1.75, "refractive_index_at_589_nm_by_polarisation": {"at 19° from a": 1.44, "along b": 1.51, "at 31° from c": 2.2}, "birefringence_at_long_wavelengths": 0.282, "birefringence_at_589_nm": 0.752, "abbe_number": null, "onset_of_direct_absorption_at_1_per_μm_eV": 1.11, "onset_above_band_gap_eV": 0.2, "onset_of_direct_absorption_at_10_per_μm_eV": 1.31, "direct_absorption_at_589_nm_per_μm": 18, "efficiency_of_an_ideal_solar_cell_0.5_μm_thick_by_direct_absorption_percent": 25.0}, "structure": {"cell": {"a": 12.551, "b": 6.532, "c": 12.903, "beta": 101.35}, "sites": [["Fr", "4e", 0, 0.0987, 0.25], ["Mo", "4c", 0.25, 0.25, 0], ["Br", "8f", 0.0767, 0.3976, 0.8981], ["Br", "8f", 0.1502, 0.0666, 0.5376], ["Br", "8f", 0.2127, 0.4174, 0.1653]], "relaxed_in": "r²SCAN+U+rVV10 (U = 2.7 eV on Mo)", "starting_structure": "a guess, made by putting other elements into another crystal's structure, with its cell estimated from like compounds, by learned potentials and a fit to DFT's volumes"}, "ground_state": {"method": "r²SCAN+U+rVV10", "program": "dft", "energy_above_hull_meV_per_atom": 89, "magnetic_order": "ferromagnetic", "kind_of_order_is_decided_in_this_method": false}, "notes_on_the_results": {"notes": ["Every transition is moved up by 0.65 eV, which makes the least direct gap 1.00 eV, as in HSE06. The band gap in HSE06 is 0.91 eV, and without phonons nothing is absorbed between the two.", "The transition across r²SCAN+U+rVV10's least direct gap, at the zone-boundary point k = (1, 0, 0), is forbidden or nearly so: its Kane energy 2|p|²/m is under 0.01 eV. The first transition at that point whose mean Kane energy is 1 eV or more lies 2.98 eV higher.", "Some polarisation reaches 1 per μm at 1.09 eV, and at 1.20 eV all of them do, a spread of 0.12 eV. The first polarisation lies along b and the last perpendicular to the ab plane, 90° apart.", "Up to 8 eV, the mean ε₂, smoothed by 0.1 eV, has peaks of 9.0 at 1.5 eV, 2.7 at 3.0 eV, 3.8 at 4.9 eV and 4.2 at 6.6 eV.", "Light of 589 nm lies above the direct gap, so the index there is the real part of a complex one, which we haven't tested and which can change fast with the wavelength. The mean index rises by 0.1570 from 656 to 486 nm, for an Abbe number of 4.8, which doesn't count, since the crystal absorbs at or near those wavelengths.", "Sunlight (AM1.5G) offers 52.1 mA/cm² above the band gap of 0.91 eV, of which a film 500 nm thick on a mirror, with no reflection at its front, absorbs 44.1 by direct transitions. With only the radiative loss of a perfect absorber with that gap, a film's efficiency would be 25.0%. That is as uncertain as the absorption near the edge.", "The shift exceeds the gap that it corrects, so the strength of the absorption near the edge is uncertain. Where that absorption is strong, the index is uncertain too, even at long wavelengths. In a magnet one shift for all transitions is crude, and those within an ion's own shell, which colour many such crystals, are missing.", "The remaining notes are on the crystal's structure and ground state.", "The magnetic order is undecided, since the lowest states are too close to rank with confidence.", "The gap depends on the order: in r²SCAN+U+rVV10 and on the same k-points, another state, with opposed spins and no net moment, has a gap that is 0.13 eV wider.", "The gap in r²SCAN+U+rVV10 may be too narrow, but a U on Mo or W can also open a gap in a crystal that is really a metal."]}, "run_times": {"this_property": ["HSE06 single point with band energies, 3 runs (16 atoms, 15 k-points, bands at 5 k-points, spin-polarised): 55 to 93 s each on 32 vCPUs (Intel Xeon), summing to 3.4 min.", "PBEsol+U single point, 5 runs (16 atoms, 9 k-points, spin-polarised): 12 to 58 s each on 4 vCPUs (AMD EPYC), summing to 2.0 min.", "PBEsol+U search for the lowest filling of the orbitals (16 atoms, 9 k-points, spin-polarised, light settings): 2.1 min on 4 vCPUs (AMD EPYC).", "r²SCAN+U+rVV10 single point with independent-particle optics, 2 runs (16 atoms, 72 k-points, spin-polarised): 1.7 min (1 k-point for the optics, 32 empty bands) and 20 min (100 empty bands, k·p interpolation between the k-points) on 16 vCPUs (Intel Xeon).", "Together these used 7.8 vCPU-hours."]}}